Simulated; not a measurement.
{"subject": "A step of wet etching: the Hf–O bond of Hf(OH)₃–OY(OH)₂(H₂O), attacked in water by water, with 3 further water molecules", "context": "The cluster is a free molecule that stands for one site of doped or mixed HfO₂, with no lattice to hold it. A metal starts with at most four neighbours here, fewer than it has in many solids, and so may react far more easily than its film. Its levels include its uptake of water, which is taken to be fast, so they aren't like for like with a nonmetal's. It can take up only the case's own few waters, which it shares with any second metal, so it may still have too few. The etchant is met in rinses and every aqueous bath. Clusters and etchants are crossed systematically, so this needn't be a workable etch, and one step's rate isn't a film's etch rate.", "cluster_smiles": "[OH][Y]([OH])(<-[OH2])[O:2][Hf:1]([OH])([OH])[OH]", "etchant_smiles": "[OH2:3]", "numbered_atoms": "1 is the centre, 2 leaves it, and 3 or an atom like it attacks. Protons on N, O, S and halogens are free to move, so the names are of the starting forms.", "total_charge": 0, "method": {"search": "A learned potential (OrbMol-v2), with a correction for the solvent that we fitted to DFT, searched at random for the complexes, intermediates and saddles, with protons passing directly or by way of the other molecules. It kept only paths on which the named etchant breaks the named bond, though a water may bind the centre too, and which leave the cluster's other bonds whole. So an attack by another of the molecules, on another bond or on a capping group may be faster. It also left out structures with a further bridge to a metal, which can be much lower. Most of that search ran on a quicker network that we taught to copy the potential, which then refined the lowest. A second search tried more of the waters on each metal, and other ways of sharing them and their protons, at the minima and saddles of the likelier paths, and a third did so again at those that then seemed to decide the barrier. DFT converged those that seemed clearly lower, and ωB97M-V chose among them. B3LYP-D4 binds each of a metal's ligands about 10 kJ/mol more weakly than ωB97M-V. That, and its liking for H₃O⁺, were then allowed for in choosing those forms, the paths and the side wells. All structures are closed shells, so no path by way of radicals, or of the solid's own electrons and holes, was searched.", "structures_and_vibrations": "B3LYP-D4 in PySCF, in a C-PCM continuum of water with SMD's radii (but at least 2 Å for metals), then converged the lowest candidates, followed each saddle downhill to both its ends by relaxations in short steps, and gave the vibrations, by differences of its forces. Its basis is def2-SVP on H to F, and def2-TZVP on heavier atoms without the main groups' f functions, with diffuse functions on N, chalcogens and halogens. Every structure, vibration and energy here is from DFT or beyond. ", "energies": "Final energies are single points by PySCF, in the def2-TZVPD basis with density fitting, in SMD's continuum of water at 25 °C, with SMD18's radii for Br and I and at least 2 Å for each metal. Elements past Kr have def2's scalar-relativistic core potentials, and there is no other relativity, no spin–orbit coupling and no counterpoise correction. The second continuum is C-PCM, with 1.2 times the van der Waals radii (1.32 Å for H, and at least 2.4 Å for metals) and no surface tensions. The values in a vacuum are on the same structures. There most ions with two or more negative charges don't bind their last electrons, which only the basis holds in. CCSD(T) is a composite estimate of its basis limit in a vacuum, with ωB97M-V's solvation energy added: Hartree–Fock in quadruple zeta, MP2's correlation extrapolated from triple and quadruple zeta (both by PySCF), and Psi4's DLPNO-CCSD(T) less its local MP2 in triple zeta, with its normal cut-offs, but for a tight one on pairs and looser ones on triples. The bases are jun-cc-pV(n+d)Z for H, B to F and Al to Cl, cc-pwCVnZ for the d block, and aug-cc-pwCVnZ less its highest diffuse shell for the heavier p block, with core potentials from Cu on. The d block's outer cores and the heavier p block's d shells are correlated, and other cores are frozen. On 14 small reactions of ours, the local approximation was 0.014 eV (0.6% of their mean size) from canonical CCSD(T) on average, and at most 0.04 eV (3%), and bound every complex a little too weakly.", "charges_and_bond_orders": "Charges, Wiberg's bond orders (both in intrinsic atomic orbitals) and frontier levels are ωB97M-V's in SMD. Atoms are numbered by their lines in that point's own structure, and angles are in degrees.", "free_energies": "A free energy adds to each method's energy the zero-point and thermal terms of a rigid rotor and harmonic oscillator, with Grimme's free-rotor entropy for soft modes, at 1 mol/L. Each state is the lowest arrangement that was found for it, with no symmetry number or entropy of conformers, so values are for one bond. Changes of conformer and of hydrogen bonds, the moves of protons away from an intermediate's centre or within the reactants' and products' complexes, and a metal's uptake of water are all taken to be fast.", "barriers_and_rates": "The barrier is the largest rise in free energy along the path, from the separate reactants, their complex, or any intermediate that is reached before that rise's top. B3LYP-D4, with estimated thermal terms, judges which minima off the path are so reached. But where such a minimum seemed deep enough to raise the barrier, and its way in lay within about 30 kJ/mol of that top, ωB97M-V at 25 °C settles it for all methods. Every method's barrier is along the path that is lowest by ωB97M-V, which needn't be its own lowest. Rates are Eyring's, with no tunnelling or recrossing. The continuum is that of pure water at 25 °C at every temperature, which is a rough stand-in for a hot or concentrated bath, and its own entropy is counted in the energy. Bringing molecules together costs a gas's entropy here, so a barrier from the separate reactants probably grows too fast with temperature, by roughly 15 kJ/mol in 100 K, and these rates give no reliable activation energy."}, "known_errors": "These calculations missed their check against measurements, in every method. On 31 measured rates of molecules in water, ωB97M-V's barriers are 13 kJ/mol (17%) off on average, which is over a hundredfold in rate. It orders 49 of 53 clearly different pairs of molecules' rates rightly, but its differences are about as far off as the measured ones are large. Against 19 etch rates of Si, Ge and their compounds, each taken as one site's barrier, it's 27 kJ/mol (30%) off, and orders only 16 of 21 clear pairs rightly, so it doesn't predict selectivities. Its 22 activation energies are 30 kJ/mol (51%) too low on average. No molecule tested an oxidation, fluoride's attack on Si, or any bond of Si or Ge but Si–O, and nothing tested HfO₂, ZrO₂, a low-k film or any III–V compound but AlN. For metals, ωB97M-V's barriers are 15 kJ/mol (29%) too low on average for eight exchanges on dissolved Al and Ga. Against nine etch rates of metals' oxides they are 44 (54%) too low, and order only 8 of 14 clear pairs rightly. In our own tests, three new searches in place of the one, with an earlier and less thorough way of following them up, moved 102 barriers by 4 kJ/mol (6%) on average, 13 of them by over 10, and by at most 26. Converging and vibrating the structures again in a triple-zeta basis on every atom moved 21 smaller cases' barriers by 1.2 kJ/mol (1.4%) on average, and by at most 4. The forces leave out the grid's response. Adding it, on a finer grid, moved 34 structures' free energies by 0.3 kJ/mol on average (0.4% of a typical barrier), and by at most 3.", "separate_reactants": {"about": "The zero of every level is the cluster alone at 1 mol/L, and the etchant together with its waters at 13.8 mol/L, which is pure water's 55.3 shared among such clusters, each in the continuum. Its metal has taken up no more water there, so the other levels include any that it then binds.", "cluster": {"centre": "Hf6", "centre's_charge": 1.82, "centre's_neighbours": [{"atoms": "Hf6–O5", "group": "O(Y), which leaves", "length_ang": 1.913, "bond_order": 1.13, "charge": -0.88, "hydrogen_bonds_accepted": 0}, {"atoms": "Hf6–O7", "group": "OH", "length_ang": 2.011, "bond_order": 0.83, "charge": -0.89, "hydrogen_bonds_accepted": 0, "angle_from_the_leaving_atom": 111}, {"atoms": "Hf6–O8", "group": "OH", "length_ang": 2.039, "bond_order": 0.72, "charge": -0.85, "hydrogen_bonds_accepted": 1, "angle_from_the_leaving_atom": 103}, {"atoms": "Hf6–O9", "group": "OH", "length_ang": 2.008, "bond_order": 0.83, "charge": -0.89, "hydrogen_bonds_accepted": 0, "angle_from_the_leaving_atom": 112}], "highest_filled_eV": -10.388, "lowest_empty_eV": 0.471}, "etchant_with_its_waters": {"molecules": "4 H₂O", "highest_filled_eV": -11.552}}, "mechanism": "hydrolysis, in which the metal's uptake of water isn't counted as a step of its own", "lowest_path_found": [{"point": "the reactants' complex", "molecules": "HfYH₁₃O₁₀ + H₂O", "free_energy_at_25_C_kJ_per_mol": {"ωB97M-V": -110.6, "PBE0-D3(BJ)": -91.5, "r²SCAN-D4": -106.2, "LC-ωPBE-D3(BJ)": -109.2, "ωB97M-V in C-PCM": -148.0}, "energy_without_thermal_terms_by_ωB97M-V_kJ_per_mol": -165.2, "centre": "Hf6", "centre's_charge": 1.71, "centre's_neighbours": [{"atoms": "Hf6–O5", "group": "OH(Y), which leaves", "length_ang": 2.169, "bond_order": 0.48, "charge": -0.83, "hydrogen_bonds_accepted": 0}, {"atoms": "Hf6–O7", "group": "OH", "length_ang": 2.045, "bond_order": 0.78, "charge": -0.9, "hydrogen_bonds_accepted": 0, "angle_from_the_leaving_atom": 170}, {"atoms": "Hf6–O8", "group": "OH", "length_ang": 2.104, "bond_order": 0.61, "charge": -0.86, "hydrogen_bonds_accepted": 1, "angle_from_the_leaving_atom": 84}, {"atoms": "Hf6–O9", "group": "OH", "length_ang": 2.1, "bond_order": 0.62, "charge": -0.88, "hydrogen_bonds_accepted": 1, "angle_from_the_leaving_atom": 84}, {"atoms": "Hf6–O11", "group": "OH", "length_ang": 2.028, "bond_order": 0.81, "charge": -0.89, "hydrogen_bonds_accepted": 0, "angle_from_the_leaving_atom": 96}, {"atoms": "Hf6–O12", "group": "OH₂", "length_ang": 2.321, "bond_order": 0.31, "charge": -0.74, "hydrogen_bonds_accepted": 0, "angle_from_the_leaving_atom": 86}]}, {"point": "saddle 1", "what": "Between the two ends of its descents, Hf6–O5 breaks.", "unstable_mode_per_cm": "77i", "that_mode_mostly_changes": ["O5–Hf6", "Y2–O5"], "free_energy_at_25_C_kJ_per_mol": {"ωB97M-V": -68.5, "PBE0-D3(BJ)": -40.8, "r²SCAN-D4": -60.6, "LC-ωPBE-D3(BJ)": -62.8, "ωB97M-V in C-PCM": -107.1}, "energy_without_thermal_terms_by_ωB97M-V_kJ_per_mol": -118.5, "centre": "Hf6", "centre's_charge": 1.71, "centre's_neighbours": [{"atoms": "Hf6–O5", "group": "OH₂(Y), which leaves", "length_ang": 2.684, "bond_order": 0.14, "charge": -0.66, "hydrogen_bonds_accepted": 0}, {"atoms": "Hf6–O7", "group": "OH", "length_ang": 2.068, "bond_order": 0.7, "charge": -0.93, "hydrogen_bonds_accepted": 0, "angle_from_the_leaving_atom": 72}, {"atoms": "Hf6–O8", "group": "OH", "length_ang": 2.114, "bond_order": 0.59, "charge": -0.88, "hydrogen_bonds_accepted": 1, "angle_from_the_leaving_atom": 84}, {"atoms": "Hf6–O9", "group": "OH", "length_ang": 2.118, "bond_order": 0.58, "charge": -0.88, "hydrogen_bonds_accepted": 1, "angle_from_the_leaving_atom": 79}, {"atoms": "Hf6–O11", "group": "OH", "length_ang": 2.011, "bond_order": 0.85, "charge": -0.87, "hydrogen_bonds_accepted": 0, "angle_from_the_leaving_atom": 175}, {"atoms": "Hf6–O12", "group": "OH", "length_ang": 2.035, "bond_order": 0.79, "charge": -0.89, "hydrogen_bonds_accepted": 0, "angle_from_the_leaving_atom": 81}], "other_changing_bonds": [{"atoms": "Y2–O5", "length_ang": 2.491, "bond_order": 0.23}]}, {"point": "the products' complex", "molecules": "HfH₈O₆ + YH₇O₅", "free_energy_at_25_C_kJ_per_mol": {"ωB97M-V": -81.7, "PBE0-D3(BJ)": -62.3, "r²SCAN-D4": -80.5, "LC-ωPBE-D3(BJ)": -80.9, "ωB97M-V in C-PCM": -123.4}, "energy_without_thermal_terms_by_ωB97M-V_kJ_per_mol": -122.5, "centre": "Hf6", "centre's_charge": 1.7, "centre's_neighbours": [{"atoms": "Hf6–O5", "group": "OH(Y), which leaves", "length_ang": 4.278, "bond_order": 0, "charge": -0.89, "hydrogen_bonds_accepted": 1}, {"atoms": "Hf6–O7", "group": "OH", "length_ang": 2.038, "bond_order": 0.78, "charge": -0.9, "hydrogen_bonds_accepted": 0}, {"atoms": "Hf6–O8", "group": "OH", "length_ang": 2.05, "bond_order": 0.75, "charge": -0.91, "hydrogen_bonds_accepted": 0}, {"atoms": "Hf6–O9", "group": "OH", "length_ang": 2.108, "bond_order": 0.59, "charge": -0.87, "hydrogen_bonds_accepted": 1}, {"atoms": "Hf6–O11", "group": "OH₂", "length_ang": 2.254, "bond_order": 0.38, "charge": -0.74, "hydrogen_bonds_accepted": 0}, {"atoms": "Hf6–O12", "group": "OH₂", "length_ang": 2.254, "bond_order": 0.38, "charge": -0.73, "hydrogen_bonds_accepted": 0}, {"atoms": "Hf6–O13", "group": "OH", "length_ang": 2.041, "bond_order": 0.76, "charge": -0.91, "hydrogen_bonds_accepted": 0}]}], "barrier": {"at_25_C_kJ_per_mol": {"ωB97M-V": 42.1, "PBE0-D3(BJ)": 50.6, "r²SCAN-D4": 45.6, "LC-ωPBE-D3(BJ)": 46.5, "ωB97M-V in C-PCM": 41.0}, "range_over_the_methods_kJ_per_mol": 9.6, "that_range_as_percent_of_ωB97M-V's_barrier": 23, "by_ωB97M-V_it_runs": "from the reactants' complex to saddle 1", "its_parts_by_ωB97M-V_kJ_per_mol": {"energy_in_a_vacuum": 90.2, "the_continuum": -43.5, "zero_point_energy": -3.0, "thermal_enthalpy": 1.8, "minus_T_times_entropy": -3.4}, "the_same_rise_by_the_structures'_B3LYP-D4_kJ_per_mol": 43.0}, "rates": [{"celsius": 25, "barrier_by_ωB97M-V_kJ_per_mol": 42.1, "log10_of_the_rate_per_second_in_pure_water": {"ωB97M-V": 5.4, "PBE0-D3(BJ)": 3.9, "r²SCAN-D4": 4.8, "LC-ωPBE-D3(BJ)": 4.7, "ωB97M-V in C-PCM": 5.6}}, {"celsius": 80, "barrier_by_ωB97M-V_kJ_per_mol": 41.5, "log10_of_the_rate_per_second_in_pure_water": {"ωB97M-V": 6.7, "PBE0-D3(BJ)": 5.5, "r²SCAN-D4": 6.2, "LC-ωPBE-D3(BJ)": 6.1, "ωB97M-V in C-PCM": 6.9}}, {"celsius": 160, "barrier_by_ωB97M-V_kJ_per_mol": 40.7, "log10_of_the_rate_per_second_in_pure_water": {"ωB97M-V": 8.0, "PBE0-D3(BJ)": 7.0, "r²SCAN-D4": 7.6, "LC-ωPBE-D3(BJ)": 7.5, "ωB97M-V in C-PCM": 8.2}}], "net_reaction": {"about": "That bond's reaction with the neutral reagent, between separate molecules in the continuum with no explicit water, each at 1 mol/L but for water, which is pure. Against eight measured equilibria, ωB97M-V's net reactions are 28 kJ/mol (109%) too favourable for the four in which HF replaces a borate's OH, and 6 (47%) off on average for the rest.", "smiles": "O + [OH][Y]([OH])(<-[OH2])[O][Hf]([OH])([OH])[OH] >> [OH][Hf]([OH])([OH])[OH] + [OH][Y]([OH])([OH])<-[OH2]", "free_energy_at_25_C_kJ_per_mol": {"ωB97M-V": 10.3, "PBE0-D3(BJ)": 15.0, "r²SCAN-D4": 15.1, "LC-ωPBE-D3(BJ)": 10.7, "CCSD(T)": 18.9, "ωB97M-V in C-PCM": 16.4}, "energy_without_thermal_terms_by_ωB97M-V_kJ_per_mol": 48.4}, "starts_in_the_search": 10585, "series": ["Hf(OH)₃ bound to a metal through O, in which what changes is the group that leaves", "Hf(OH)₃–OY(OH)₂(H₂O) with each etchant"], "structures_ang": {"the separate cluster": ["O -1.178 2.904 -1.616", "Y -1.420 0.974 -0.730", "O -3.422 0.674 -0.019", "O -0.584 -0.833 -1.986", "O -0.055 0.653 0.905", "Hf 1.293 -0.654 1.271", "O 3.060 0.220 1.667", "O 1.362 -1.719 -0.466", "O 0.798 -1.806 2.838", "H -0.500 3.577 -1.472", "H -4.182 1.254 -0.157", "H 0.195 -1.253 -1.506", "H -0.315 -0.702 -2.908", "H 3.261 1.152 1.500", "H 1.769 -2.592 -0.559", "H -0.083 -1.849 3.236"], "the reactants' complex": ["O 2.684 -1.548 -0.144", "Y 1.113 -0.787 -1.727", "O 2.339 -1.125 -3.442", "O -0.299 -2.325 -1.123", "O 0.760 0.827 -0.174", "Hf -0.012 0.594 1.840", "O -0.952 0.116 3.592", "O 1.550 -0.803 2.028", "O -1.620 1.726 1.105", "O -0.462 0.539 -2.889", "O 1.030 2.137 2.644", "O -1.197 -1.225 1.017", "O -2.429 1.475 -1.392", "H 3.596 -1.223 -0.189", "H 2.967 -0.635 -3.987", "H -2.132 1.594 -0.436", "H -0.162 -3.281 -1.094", "H -1.605 -0.591 3.676", "H 1.486 -1.504 2.692", "H -2.734 2.349 -1.678", "H -0.870 -1.722 0.181", "H -1.225 0.908 -2.349", "H -0.837 0.219 -3.724", "H 0.652 3.016 2.779", "H -2.360 1.911 1.701", "H 2.315 -1.281 0.774", "H 0.541 1.690 -0.556", "H -2.140 -1.050 0.878"], "saddle 1": ["O 2.000 -0.444 0.420", "Y 0.380 0.369 1.989", "O 1.679 1.452 3.235", "O -0.074 2.175 0.575", "O -0.956 -0.761 0.217", "Hf -0.757 -0.312 -2.422", "O -0.193 -2.267 -2.049", "O 1.245 0.187 -1.964", "O -1.108 1.651 -1.709", "O -1.499 0.326 3.065", "O -0.698 -0.113 -4.422", "O -2.743 -0.748 -2.324", "O 0.831 -1.838 2.844", "H 1.755 -0.208 -0.543", "H 2.250 1.985 3.796", "H 1.724 -2.212 2.777", "H -0.486 2.000 -0.349", "H 0.738 -2.505 -1.940", "H 1.486 1.121 -2.043", "H 0.517 -2.061 3.735", "H -3.420 -0.635 -1.646", "H -1.663 0.745 3.920", "H -0.716 -1.693 0.056", "H 0.126 -0.095 -4.930", "H -2.024 1.963 -1.736", "H 2.926 -0.190 0.544", "H -1.902 -0.773 0.438", "H 0.581 2.880 0.466"], "the products' complex": ["O 1.383 -1.468 -0.927", "Y 1.024 0.497 -2.215", "O 1.057 1.992 -3.709", "O 2.465 -0.799 -3.624", "O 1.569 1.600 -0.399", "Hf -1.111 -0.394 2.273", "O -0.163 -0.239 4.070", "O -2.627 0.890 2.779", "O 0.688 -1.200 1.525", "O -1.127 0.130 -1.994", "O -1.922 -0.761 0.202", "O -0.296 1.466 1.294", "O -2.162 -2.105 2.639", "H 1.095 -1.396 0.055", "H 1.157 2.545 -4.489", "H -2.399 -1.585 0.029", "H 3.042 -1.486 -3.253", "H -0.597 0.197 4.816", "H -2.589 1.855 2.785", "H -2.175 -2.491 3.525", "H -0.883 2.222 1.150", "H -1.791 0.689 -2.422", "H -1.602 -0.374 -0.725", "H 0.485 1.535 0.604", "H 1.495 -1.096 2.047", "H 1.085 -2.333 -1.245", "H 1.935 2.494 -0.442", "H 2.964 -0.387 -4.346"]}, "run_times": ["search by a learned potential (OrbMol-v2) plus a model of solvation (28 atoms): 553 s on 32 vCPUs (AMD EPYC).", "convergence of saddles, with the descents to their ends, by B3LYP-D4 in C-PCM water, in PySCF, 2 runs (28 atoms): 1,088 to 1,444 s each on 16 vCPUs (AMD EPYC, Intel Xeon).", "relaxation of the lowest candidates by B3LYP-D4 in C-PCM water, in PySCF, 3 runs (28 atoms): 167 to 872 s each on 16 vCPUs (AMD EPYC, Intel Xeon).", "search by a learned potential (OrbMol-v2) plus a model of solvation, 5 runs (12 to 28 atoms): 147 to 916 s each on 16 vCPUs (AMD EPYC).", "vibrations by B3LYP-D4 in C-PCM water, in PySCF, 3 runs (28 atoms): 676 to 902 s each on 32 vCPUs (AMD EPYC).", "def2-TZVPD single points in PySCF, in four functionals in SMD water, and in ωB97M-V also in C-PCM and a vacuum, 5 runs (28 atoms): 709 to 1,250 s each on 8 vCPUs (AMD EPYC, Intel Xeon).", "relaxation of the lowest candidates by B3LYP-D4 in C-PCM water, in PySCF (16 atoms): 444 s on 8 vCPUs (AMD EPYC).", "vibrations by B3LYP-D4 in C-PCM water, in PySCF (16 atoms): 300 s on 16 vCPUs (AMD EPYC).", "relaxation of the lowest candidates by B3LYP-D4 in C-PCM water, in PySCF, 4 runs (3 to 12 atoms): 17 to 189 s each on 4 vCPUs (AMD EPYC).", "vibrations by B3LYP-D4 in C-PCM water, in PySCF, 4 runs (3 to 12 atoms): 7 to 235 s each on 4 vCPUs (AMD EPYC, Intel Xeon).", "search by a learned potential (OrbMol-v2) plus a model of solvation, 3 runs (3 to 10 atoms): 10 to 290 s each on 4 vCPUs (AMD EPYC).", "def2-TZVPD single points in PySCF, in four functionals in SMD water, and in ωB97M-V also in C-PCM and a vacuum, 5 runs (3 to 16 atoms): 18 to 366 s each on 4 vCPUs (AMD EPYC)."]}